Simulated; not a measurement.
{"formula": "Mg3Sn(CO3)4", "space_group": "R32", "property": "quasiparticle band gap", "method": {"name": "G₀W₀ from r²SCAN, without phonons or spin–orbit coupling, but for the values that name the coupling", "program": "dft", "known_error": "In our tests on 25 oxides such as SnO₂, CaO and LaAlO₃, G₀W₀ from r²SCAN missed 12 measured band gaps by 0.4 eV on average, either way, and lay 0.3 above 13 edges of absorption."}, "notes": ["For the gap with spin–orbit coupling, each band edge is moved as the coupling moves it in r²SCAN.", "Excitons absorb light below this gap: by some tens of meV in a covalent semiconductor, by up to several tenths of an eV in an oxide, and by 1 to 4 eV where molecular ions or separate groups, such as NO₂⁻ or VO₄³⁻, hold them.", "The DFT code gives the quasiparticle levels, and our own scripts extrapolate them in plane waves and k-points and interpolate them onto a denser mesh of k-points.", "Coordinates of k are in the reciprocal axes of the conventional cell."], "values": {"band_gap_eV": 6.6, "gap_type": "direct, or nearly so", "valence_top_at": "near zone-boundary point k = (1, 0, 0)", "conduction_bottom_at": "near zone-boundary point k = (1, 0, 0)", "least_direct_gap_eV": 6.6, "numerical_error_eV": 0.1, "quasiparticle_weight_at_valence_top": 0.81, "quasiparticle_weight_at_conduction_bottom": 0.83, "gap_between_the_same_states_in_r²SCAN_eV": 4.37, "gap_between_the_same_states_with_bare_exchange_eV": 12.2, "band_gap_with_spin_orbit_eV": 6.42, "least_direct_gap_with_spin_orbit_eV": 6.42}, "structure": {"cell": {"a": 9.58, "c": 7.885}, "sites": [["Mg", "9d", 0.5465, 0, 0], ["Sn", "3a", 0, 0, 0], ["C", "3b", 0, 0, 0.5], ["C", "9e", 0.4536, 0, 0.5], ["O", "9e", 0.5884, 0, 0.5], ["O", "9e", 0.8655, 0, 0.5], ["O", "18f", 0.0113, 0.2122, 0.1902]], "relaxed_in": "r²SCAN", "starting_structure": "a calculated one from the Alexandria database"}, "ground_state": {"method": "r²SCAN", "program": "dft", "energy_above_hull_meV_per_atom": 59, "band_gap_eV": 4.36, "band_gap_with_spin_orbit_eV": 4.18, "magnetic_order": "none"}, "notes_on_the_results": {"notes": ["Other k-points, in another valley or along a flat band, lie so near an edge in energy that whether the gap is direct is too close to tell. Taken at face value, the valence band is 0.02 eV lower at the zone-boundary point k = (0.5, 0.5, 0) than at a point near the zone-boundary point k = (1, 0, 0), and the conduction band is 0.02 eV higher at the zone-boundary point k = (0.5, 0.5, 0) than at a point near the zone-boundary point k = (1, 0, 0).", "On 32 k-points, with the screening and the empty bands cut off at 100 eV, G₀W₀'s gap is an unconverged 6.22 eV. Extrapolating the mesh, from 16 and 32 points, changes that by −0.01 eV. Extrapolating the basis, by runs with harder PAW files and cutoffs of up to 260 eV on a coarser mesh, and by a remainder that is fitted to higher cutoffs in small cells, changes it by +0.39 eV. An edge lies between the mesh's points, where the correction is interpolated. The numerical error is about ±0.10 eV, mostly from the basis."]}, "run_times": {"this_property": ["G₀W₀@r²SCAN quasiparticle energies with their ground state, 4 runs (20 atoms): from 10 s (4 k-points, 540 bands, 100 eV screening cutoff) to 35 s (16 k-points, 540 bands, 100 eV screening cutoff) on 4 vCPUs (Intel Xeon), summing to 93 s.", "G₀W₀@r²SCAN quasiparticle energies with their ground state, 2 runs (20 atoms): 26 s (4 k-points, 2,059 bands, 260 eV screening cutoff) and 27 s (32 k-points, 540 bands, 100 eV screening cutoff) on 16 vCPUs (Intel Xeon).", "r²SCAN single point with band energies, 2 runs (20 atoms, 54 k-points): 13 s (bands at 6 k-points) and 13 s (bands at 3 k-points) on 4 vCPUs (Intel Xeon).", "r²SCAN+SOC single point with band energies (20 atoms, 54 k-points, with a search for the band edges over many further k-points): 13 s on 16 vCPUs (Intel Xeon).", "Together these used 26 vCPU-minutes."]}}